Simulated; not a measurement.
{"formula": "Cs2Cu2US4", "space_group": "C2/m", "property": "Bader charges", "method": {"name": "r²SCAN+rVV10, with Bader's analysis of the density", "program": "our DFT code", "known_error": "In our tests on over 100 crystals, our DFT code's and VASP's mean charges of an element differed by 0.01 e in the median, and by about 0.3 e at most, in perchlorates, where our DFT code's match a calculation with all the electrons."}, "notes": ["Sites are numbered by element in the order of the structure's list, and are given only where an element's atoms differ by 0.05 e or more.", "A Bader charge is not an oxidation state: in a salt it's usually smaller, and in an alloy it also counts how the atoms share the space.", "Our own script averages the atoms' charges, and gives any maximum of the density on a bond between two like atoms of a non-metal or metalloid to those atoms.", "The values leave out spin–orbit coupling.", "The remaining notes are on the crystal's structure and ground state.", "A partly filled 5f shell has several states in r²SCAN, and a calculation can end in one that is up to 0.1 eV per atom above the lowest, with another gap and another ranking of the magnetic orders.", "The ground state's moments on uranium are the spins alone, without the orbital moments that spin–orbit coupling brings. The real moments on uranium, and their order, may be quite different, or they may vanish.", "r²SCAN puts the filled 5f levels of uranium too high and the empty ones too low, so the real gap may be much wider than r²SCAN's.", "With spin–orbit coupling a gap in r²SCAN+rVV10 is usually too narrow, so it needn't be nearer the real one than the gap without.", "r²SCAN+rVV10 can choose the wrong magnetic order, or give one to a crystal that really has none."], "caution": "The crystal's structure or ground state is in some doubt; see the notes after the results.", "structure": {"cell": {"a": 14.463, "b": 4.004, "c": 8.055, "beta": 108.22}, "sites": [["Cs", "4i", 0.1404, 0, 0.5599], ["Cu", "4i", 0.3214, 0, 0.0186], ["U", "2a", 0, 0, 0], ["S", "4i", 0.1946, 0, 0.1484], ["S", "4i", 0.4767, 0, 0.2178]], "relaxed_in": "r²SCAN+rVV10", "starting_structure": "a calculated one from the Alexandria database"}, "values": {"mean_charges_e": {"Cs": 0.78, "Cu": 0.48, "U": 2.04, "S": -1.14}, "charges_of_unlike_sites_e": {"S1": -1.09, "S2": -1.18}, "mean_basin_volumes_Å3": {"Cs": 34.1, "Cu": 13.2, "U": 19.4, "S": 26.9}}, "ground_state": {"method": "r²SCAN+rVV10", "program": "our DFT code", "energy_above_hull_meV_per_atom": 0, "magnetic_order": "antiferromagnetic", "kind_of_order_is_decided_in_this_method": false}, "notes_on_the_results": {"notes": ["The remaining notes are on the crystal's structure and ground state.", "The magnetic order is undecided, since the lowest states are too close to rank with confidence.", "The gap depends on the order: in r²SCAN+rVV10 and on the same k-points, another state, with a net moment of 2.0 μB per formula unit, has a gap that is 0.08 eV narrower."]}, "run_times": {"this_property": ["Our DFT code, r²SCAN+rVV10 single point with Bader charges (18 atoms, 100 k-points, spin-polarised): 2.1 min on 16 vCPUs (AMD EPYC)."]}}